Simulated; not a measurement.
{"formula": "NaBa2ReO6", "space_group": "Fm-3m", "property": "relaxed structure and formation energy", "method": {"name": "r²SCAN", "program": "dft", "known_error": "On oxides and halides in our tests, it missed measured formation enthalpies by 0.07 eV per atom and volumes by 1% on average. Its competing phases and elements may have used any of our builds. Put on one zero, their energies agreed within 0.13 meV per atom in nine of ten, but about one magnetic run in fifty ended in another state."}, "notes": ["A learned potential took the relaxation's first steps, and DFT finished it. No distortion of lower symmetry was looked for, except any that an order of spins or orbitals brings, so the crystal may be unstable against one.", "The values with spin–orbit coupling rest on a further run, with no atom moved. All the others leave it out.", "The hull is built from a list of measured and predicted phases of these elements, in the same method. Most of those were relaxed by a learned potential and then loosely by DFT, which in a few left the potential's cell as it was.", "In our tests the cohesive energies of 22 transition metals missed by 0.4 eV per atom on average, and a compound carries its elements' errors in proportion.", "The formation energy is relative to bcc Na, bcc Ba, hcp Re and O₂ molecules.", "Our list of phases has no other structure of this formula, so none was compared.", "The gap in r²SCAN is typically 20 to 30% too narrow, by our tests."], "structure": {"cell": {"a": 8.296}, "sites": [["Na", "4a", 0, 0, 0], ["Ba", "8c", 0.25, 0.25, 0.25], ["Re", "4b", 0.5, 0.5, 0.5], ["O", "24e", 0.274, 0, 0]], "relaxed_in": "r²SCAN", "before_relaxation": {"source": "a measured one from the Crystallography Open Database", "space_group": "Fm-3m", "cell": {"a": 8.278}, "sites": [["Na", "4a", 0, 0, 0], ["Ba", "8c", 0.25, 0.25, 0.25], ["Re", "4b", 0.5, 0.5, 0.5], ["O", "24e", 0.276, 0, 0]]}}, "values": {"formation_energy_eV_per_atom": -2.548, "energy_above_hull_meV_per_atom": 0, "cohesive_energy_eV_per_atom": 5.52, "band_gap_eV": 2.36, "gap_is_direct": false, "least_direct_gap_eV": 2.4, "density_g_per_cm3": 6.74, "volume_Å3_per_atom": 14.28, "magnetic_order": "none", "formation_energy_with_spin_orbit_eV_per_atom": -2.541, "band_gap_with_spin_orbit_eV": 2.33, "least_direct_gap_with_spin_orbit_eV": 2.38, "dimensions_of_bonding": 3, "is_polar": false, "nearest_neighbours_Å": {"Re–O": 1.88, "Na–O": 2.27, "Ba–O": 2.94}, "neighbours": {"Na": "6 O at 2.27 Å [NaO₆ octahedron]", "Ba": "12 O at 2.94 Å [BaO₁₂ cuboctahedron]", "Re": "6 O at 1.88 Å [ReO₆ octahedron]", "O": "1 Re at 1.88 Å, 1 Na at 2.27 Å and 4 Ba at 2.94 Å"}, "shortest_distances_of_other_pairs_Å": {"Na–Ba": 3.59, "Ba–Re": 3.59}, "lowest_mixture_of_other_formulas": [{"formula": "Ba16Re6O37", "space_group": "C2/m", "share_of_atoms": 0.738, "formation_energy_eV_per_atom": -2.635, "structure_is_from": "the Materials Project"}, {"formula": "Na5ReO6", "space_group": "C2/m", "share_of_atoms": 0.15, "formation_energy_eV_per_atom": -1.912, "structure_is_from": "the Materials Project"}, {"formula": "Na3ReO5", "space_group": "P3_121", "share_of_atoms": 0.113, "formation_energy_eV_per_atom": -1.944, "structure_is_from": "the Materials Project"}], "energy_above_that_mixture_meV_per_atom": -99}, "measured": ["Measured at an unlisted temperature: a = 8.278 Å (Picard et al., Journal of the Less-Common Metals 79, 165, 1981; COD 1530581). The relaxed volume is 0.7% larger. In the measured cell, the relaxed fractional coordinates put every atom within 0.02 Å of its measured place.", "Measured: volume 14.18 Å³/atom (diffraction)."], "notes_on_the_results": {"notes": ["Through its 6 O, Na shares faces with 8 Ba, and corners with 6 Re. Through its 12 O, Ba shares faces with 4 Na, 6 Ba and 4 Re, and corners with 12 Ba. Through its 6 O, Re shares faces with 8 Ba, and corners with 6 Na.", "The relaxed crystal is itself among the listed phases, one from the Materials Project, and the Materials Project or the COD lists a sample in its space group.", "No moments survive from a start with parallel spins.", "The band gap is indirect, from Γ to X. The least direct gap lies at X."]}, "run_times": {"relaxation_and_ground_state": ["r²SCAN single point, 3 runs (10 atoms): from 4 s (4×4×4 k-mesh) to 7 s (7×7×7 k-mesh) on 4 vCPUs (AMD EPYC), summing to 18 s.", "r²SCAN relaxation (10 atoms, 4×4×4 k-mesh, 5 steps): 9 s on 4 vCPUs (AMD EPYC).", "r²SCAN single point with band energies, 3 runs (10 atoms, 4×4×4 k-mesh): from 5 s (bands at 12 k-points) to 8 s (bands at 33 k-points) on 4 vCPUs (AMD EPYC), summing to 19 s.", "r²SCAN+SOC single point with band energies (10 atoms, 4×4×4 k-mesh, bands at 9 k-points): 7 s on 4 vCPUs (AMD EPYC).", "Together these used 3.5 vCPU-minutes."]}}